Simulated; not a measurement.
{"series": "Responses to fields and strains: Hf0.5Zr0.5O2 with 1 X on cation sites and 1 anion vacancy, in a cell of 32 formula units, as a (001) film at -1% strain", "what_changes": "the element X", "about": "These values are gathered from the members' own records, and the series may have further members that aren't given here. A pair of members is compared in the methods that have both. The methods disagree on it if two put it in opposite orders, each by more than any stated margin, and it's otherwise too close to tell if one is within that margin. Signs are counted likewise. A percentage is null where the mean size is within the margin. Agreement between methods doesn't show that they're right.", "quantities": [{"quantity": "the polar phase's static permittivity normal to the film", "methods_and_checks": ["DFT, for one domain at 0 K, from structures that the learned potential PET-MAD proposed. Each functional has its own relaxations. Against measurements, the static permittivity of stress-free cells in r²SCAN+rVV10 had errors of −31 to +145% (8 values) in HfO2 and its alloys and −11 to +27% (6 values) in ZrO2 and its alloys."], "members": [{"member": "Sr", "r²SCAN+rVV10": 24.3, "r²SCAN": 24.9, "PBEsol": 25.1, "LDA": 24.0}, {"member": "Mg", "r²SCAN+rVV10": 24.2, "r²SCAN": 24.7, "PBEsol": 25.0, "LDA": 23.9}, {"member": "Ca", "r²SCAN+rVV10": 24.4, "r²SCAN": 24.9, "PBEsol": 25.2, "LDA": 24.2}, {"member": "Ba", "r²SCAN+rVV10": 24.4, "r²SCAN": 25.0, "PBEsol": 25.3, "LDA": 24.0}], "agreement": {"margin": 0.2, "all methods": {"on_each_member's_sign": {"agree": 4, "disagree": 0}, "on_each_pair's_order": {"agree": 0, "disagree": 0, "too_close_to_tell": 6}}, "r²SCAN against r²SCAN+rVV10": {"on_each_member's_sign": {"agree": 4, "disagree": 0}, "on_each_pair's_order": {"agree": 0, "disagree": 0, "too_close_to_tell": 6}, "mean_difference": 0.55, "mean_absolute_difference_as_percent_of_the_mean_size": 2.3, "mean_absolute_difference_in_changes_between_members_as_percent_of_their_mean_size": null}, "PBEsol against r²SCAN+rVV10": {"on_each_member's_sign": {"agree": 4, "disagree": 0}, "on_each_pair's_order": {"agree": 0, "disagree": 0, "too_close_to_tell": 6}, "mean_difference": 0.825, "mean_absolute_difference_as_percent_of_the_mean_size": 3.4, "mean_absolute_difference_in_changes_between_members_as_percent_of_their_mean_size": null}, "LDA against r²SCAN+rVV10": {"on_each_member's_sign": {"agree": 4, "disagree": 0}, "on_each_pair's_order": {"agree": 0, "disagree": 0, "too_close_to_tell": 6}, "mean_difference": -0.3, "mean_absolute_difference_as_percent_of_the_mean_size": 1.2, "mean_absolute_difference_in_changes_between_members_as_percent_of_their_mean_size": null}}}, {"quantity": "the polar phase's e33, in C/m²", "methods_and_checks": ["DFT, for one domain at 0 K, from structures that the learned potential PET-MAD proposed. Each functional has its own relaxations. Signs are for an axis along the polarisation, as counted from the fluorite structure. This quantity wasn't checked against measurements in HfO2 or ZrO2."], "members": [{"member": "Sr", "r²SCAN+rVV10": -1.23, "r²SCAN": -1.03, "PBEsol": -1.13, "LDA": -1.38}, {"member": "Mg", "r²SCAN+rVV10": -1.0, "r²SCAN": -0.85, "PBEsol": -0.94, "LDA": -1.15}, {"member": "Ca", "r²SCAN+rVV10": -1.1, "r²SCAN": -0.9, "PBEsol": -1.0, "LDA": -1.23}, {"member": "Ba", "r²SCAN+rVV10": -1.25, "r²SCAN": -1.05, "PBEsol": -1.17, "LDA": -1.44}], "agreement": {"margin": 0.015, "all methods": {"on_each_member's_sign": {"agree": 4, "disagree": 0}, "on_each_pair's_order": {"agree": 6, "disagree": 0}}, "r²SCAN against r²SCAN+rVV10": {"on_each_member's_sign": {"agree": 4, "disagree": 0}, "on_each_pair's_order": {"agree": 6, "disagree": 0}, "mean_difference": 0.188, "mean_absolute_difference_as_percent_of_the_mean_size": 16.4, "mean_absolute_difference_in_changes_between_members_as_percent_of_their_mean_size": 17.0}, "PBEsol against r²SCAN+rVV10": {"on_each_member's_sign": {"agree": 4, "disagree": 0}, "on_each_pair's_order": {"agree": 6, "disagree": 0}, "mean_difference": 0.085, "mean_absolute_difference_as_percent_of_the_mean_size": 7.4, "mean_absolute_difference_in_changes_between_members_as_percent_of_their_mean_size": 15.9}, "LDA against r²SCAN+rVV10": {"on_each_member's_sign": {"agree": 4, "disagree": 0}, "on_each_pair's_order": {"agree": 6, "disagree": 0}, "mean_difference": -0.155, "mean_absolute_difference_as_percent_of_the_mean_size": 13.5, "mean_absolute_difference_in_changes_between_members_as_percent_of_their_mean_size": 20.5}}}, {"quantity": "the polar phase's d33 with its plane clamped, in pm/V", "methods_and_checks": ["DFT, for one domain at 0 K, from structures that the learned potential PET-MAD proposed. Each functional has its own relaxations. Signs are for an axis along the polarisation, as counted from the fluorite structure. This quantity wasn't checked against measurements in HfO2 or ZrO2."], "members": [{"member": "Sr", "r²SCAN+rVV10": -3.2, "r²SCAN": -2.65, "PBEsol": -3.03, "LDA": -3.58}, {"member": "Mg", "r²SCAN+rVV10": -2.47, "r²SCAN": -2.09, "PBEsol": -2.42, "LDA": -2.81}, {"member": "Ca", "r²SCAN+rVV10": -2.75, "r²SCAN": -2.24, "PBEsol": -2.6, "LDA": -3.05}, {"member": "Ba", "r²SCAN+rVV10": -3.34, "r²SCAN": -2.77, "PBEsol": -3.22, "LDA": -3.85}], "agreement": {"margin": 0.05, "all methods": {"on_each_member's_sign": {"agree": 4, "disagree": 0}, "on_each_pair's_order": {"agree": 6, "disagree": 0}}, "r²SCAN against r²SCAN+rVV10": {"on_each_member's_sign": {"agree": 4, "disagree": 0}, "on_each_pair's_order": {"agree": 6, "disagree": 0}, "mean_difference": 0.503, "mean_absolute_difference_as_percent_of_the_mean_size": 17.1, "mean_absolute_difference_in_changes_between_members_as_percent_of_their_mean_size": 19.9}, "PBEsol against r²SCAN+rVV10": {"on_each_member's_sign": {"agree": 4, "disagree": 0}, "on_each_pair's_order": {"agree": 6, "disagree": 0}, "mean_difference": 0.123, "mean_absolute_difference_as_percent_of_the_mean_size": 4.2, "mean_absolute_difference_in_changes_between_members_as_percent_of_their_mean_size": 12.7}, "LDA against r²SCAN+rVV10": {"on_each_member's_sign": {"agree": 4, "disagree": 0}, "on_each_pair's_order": {"agree": 6, "disagree": 0}, "mean_difference": -0.382, "mean_absolute_difference_as_percent_of_the_mean_size": 13.0, "mean_absolute_difference_in_changes_between_members_as_percent_of_their_mean_size": 21.9}}}, {"quantity": "the tetragonal phase's static permittivity normal to the film, with its fourfold axis in the film's plane", "methods_and_checks": ["DFT, for one domain at 0 K, from structures that the learned potential PET-MAD proposed. Each functional has its own relaxations. Against measurements, the static permittivity of stress-free cells in r²SCAN+rVV10 had errors of −31 to +145% (8 values) in HfO2 and its alloys and −11 to +27% (6 values) in ZrO2 and its alloys."], "members": [{"member": "Sr", "note": "In r²SCAN the tetragonal cell has distorted with the cell's own period, and only 52% of the Hf and Zr that could have eight bonds keep them. That can halve its permittivity. The other methods are in a less distorted form. The tetragonal phase's ions don't respond linearly to fields of ±1 MV/cm in r²SCAN+rVV10, so its linear values may hold only for much smaller ones.", "r²SCAN+rVV10": 85.1, "r²SCAN": 66.6, "PBEsol": 89.7, "LDA": 58.1}, {"member": "Mg", "r²SCAN+rVV10": 69.9, "r²SCAN": 93.3, "PBEsol": 73.8, "LDA": 56.9}, {"member": "Ca", "r²SCAN+rVV10": 65.1, "r²SCAN": 79.5, "PBEsol": 71.1, "LDA": 53.8}, {"member": "Ba", "note": "In every method the tetragonal cell has distorted with the cell's own period, and only 44 to 55% of the Hf and Zr that could have eight bonds keep them. That can halve its permittivity.", "r²SCAN": 30.4, "PBEsol": 34.5, "LDA": 31.7}]}, {"quantity": "the monoclinic phase's static permittivity normal to the film, with its long axis (when stress-free) along the film's normal and its twofold axis in the film's plane", "methods_and_checks": ["DFT, for one domain at 0 K, from structures that the learned potential PET-MAD proposed. Each functional has its own relaxations. Against measurements, the static permittivity of stress-free cells in r²SCAN+rVV10 had errors of −31 to +145% (8 values) in HfO2 and its alloys and −11 to +27% (6 values) in ZrO2 and its alloys."], "members": [{"member": "Sr", "r²SCAN+rVV10": 15.6, "r²SCAN": 15.9, "PBEsol": 16.2, "LDA": 15.3}, {"member": "Mg", "r²SCAN+rVV10": 15.2, "r²SCAN": 15.5, "PBEsol": 15.8, "LDA": 15.0}, {"member": "Ca", "r²SCAN+rVV10": 15.3, "r²SCAN": 15.6, "PBEsol": 15.9, "LDA": 15.0}, {"member": "Ba", "r²SCAN+rVV10": 15.9, "r²SCAN": 16.2, "PBEsol": 16.5, "LDA": 15.6}], "agreement": {"margin": 0.2, "all methods": {"on_each_member's_sign": {"agree": 4, "disagree": 0}, "on_each_pair's_order": {"agree": 5, "disagree": 0, "too_close_to_tell": 1}}, "r²SCAN against r²SCAN+rVV10": {"on_each_member's_sign": {"agree": 4, "disagree": 0}, "on_each_pair's_order": {"agree": 5, "disagree": 0, "too_close_to_tell": 1}, "mean_difference": 0.3, "mean_absolute_difference_as_percent_of_the_mean_size": 1.9, "mean_absolute_difference_in_changes_between_members_as_percent_of_their_mean_size": 0.0}, "PBEsol against r²SCAN+rVV10": {"on_each_member's_sign": {"agree": 4, "disagree": 0}, "on_each_pair's_order": {"agree": 5, "disagree": 0, "too_close_to_tell": 1}, "mean_difference": 0.6, "mean_absolute_difference_as_percent_of_the_mean_size": 3.9, "mean_absolute_difference_in_changes_between_members_as_percent_of_their_mean_size": 0.0}, "LDA against r²SCAN+rVV10": {"on_each_member's_sign": {"agree": 4, "disagree": 0}, "on_each_pair's_order": {"agree": 5, "disagree": 0, "too_close_to_tell": 1}, "mean_difference": -0.275, "mean_absolute_difference_as_percent_of_the_mean_size": 1.8, "mean_absolute_difference_in_changes_between_members_as_percent_of_their_mean_size": 12.5}}}]}